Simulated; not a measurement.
{"formula": "NpOsPN", "space_group": "P4/nmm", "property": "Mössbauer parameters", "of": {"nucleus": "189Os"}, "method": {"name": "r²SCAN", "program": "dft", "known_error": "These runs use the DFT code's usual PAW data, as the ground state did."}, "notes": ["The parameters are for atoms at rest. Velocities are for the γ ray of 36.2 keV. The coupling is eQVzz, for the ground level's tabulated quadrupole moment Q of +860 mb (Stone, IAEA, INDC(NDS)-0833, 2021).", "The hyperfine field rests on the calculated magnetic order, leaves out its orbital and dipolar parts, which can be as large, and isn't given as a value. It has hardly been tested at this nucleus, and may be several times off.", "The isomer shift is against a source of ¹⁸⁹Ir, from the density at the nucleus by a straight line that is fitted to the measured shifts of 5 sites. So few sites, none of them in an alloy, make the known error itself unsure, and three of them are complex ions, which we calculated in salts of our own choice. We haven't compared this nucleus's calculated couplings with measured ones.", "Spin–orbit coupling is left out, which can move the gradients at and beside Np and Os. In our tests it moved some heavy elements' by next to nothing, and Bi's in Bi₂Se₃ by over half.", "The gradients are those of the magnetic state, whose order, uneven filling of the orbitals or slight distortion can give a site a gradient or an asymmetry that the structure's symmetry forbids.", "The remaining notes are on the crystal's structure and ground state.", "A partly filled 5f shell has several states in r²SCAN, and a calculation can end in one that is up to 0.1 eV per atom above the lowest, with another gap and another ranking of the magnetic orders. In our tests, r²SCAN's volumes for metals with moments on uranium, plutonium or americium ran from 6% too small to 15% too large.", "The ground state's moments on neptunium are the spins alone, without the orbital moments that spin–orbit coupling brings. The real moments on neptunium, and their order, may be quite different, and in many such metals they vanish.", "DFT can miss strong correlation in the 5f bands of neptunium, so the real states at the Fermi level may be quite different.", "r²SCAN can give a metal moments that are too large, or that the real one lacks, and can choose the wrong order."], "values": {"sites": {"Os": {"isomer_shift_mm_per_s": 0.51, "quadrupole_coupling_mm_per_s": 18.18, "Vzz_1e21_V_per_m2": 25.5, "asymmetry": 0, "Vzz_axis": "along c", "contact_hyperfine_field_T": null}}}, "structure": {"origin_choice": 2, "cell": {"a": 3.991, "c": 7.949}, "sites": [["Np", "2c", 0.25, 0.25, 0.365], ["Os", "2a", 0.75, 0.25, 0], ["P", "2c", 0.25, 0.25, 0.8509], ["N", "2b", 0.75, 0.25, 0.5]], "relaxed_in": "r²SCAN", "starting_structure": "a calculated one from the Alexandria database"}, "ground_state": {"method": "r²SCAN", "program": "dft", "energy_above_hull_meV_per_atom": 0, "magnetic_order": "ferromagnetic"}, "notes_on_the_results": {"notes": ["At Os the calculation gives a contact hyperfine field of −32.4 T, counted as positive along the crystal's net spin moment.", "By Löwdin's projections in the DFT code, Os's d orbitals hold 7.25 electrons, and dxy + dx²−y² − (dxz + dyz)/2 − dz² is −0.22, with z along the axis of Vzz. These counts move charge from anions to cations, so they compare only between sites with like neighbours, and to about 0.03 electron. A positive imbalance makes Vzz more positive, but uneven p orbitals, which aren't counted, often outweigh it."]}, "run_times": {"this_property": ["r²SCAN single point with electric field gradients (8 atoms, 3,150 k-points, spin-polarised): 2.1 min on 4 vCPUs (Intel Xeon).", "r²SCAN single point with electric field gradients on a coarser k-mesh as a check (8 atoms, 1,440 k-points, spin-polarised): 98 s on 4 vCPUs (Intel Xeon).", "r²SCAN single point (8 atoms, 1,024 k-points, spin-polarised): 46 s on 16 vCPUs (Intel Xeon).", "Together these used 27 vCPU-minutes."]}}